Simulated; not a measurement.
{"material": "amorphous Si₀.₆Ca₀.₄O₁.₆ on Si₃Ge", "family": "amorphous insulators on silicon, germanium and other cubic channels", "design": {"channel": "Si3Ge", "host": "Si", "guest": "Ca", "share": 0.4, "nitrogen": 0}, "what": "one cell of amorphous Si₀.₆Ca₀.₄O₁.₆", "formula": "Ca18O72Si27", "method": "Quenched from the melt with the learned potential PET-MAD, which also gave the vibrations, and relaxed with its cell in r²SCAN (our DFT code). The gap with vibrations is from one snapshot, so its difference from the gap at rest is noisy. A gap is at Γ. It passes over one filled level for every 20 anions, and up to as many empty ones that are spread over fewer than ten atoms. The optical permittivity is from r²SCAN in VASP.", "check_against_measurements": {"summary": "This method failed its check, against internal photoemission from one group on 12 channels and photoemission from seven groups on silicon. Between channels, a change in the insulator's conduction edge over the channel's valence edge was 0.68 eV off (root mean square), where 0.5 was allowed and predicting no change gives 0.70. A change of insulator was 0.69 eV off for electrons, against 0.64, and 0.87 for holes, against 0.92. Without silica, both were about twice as far off as predicting no change. Against internal photoemission, the conduction edges of insulators other than silica lay 0.5 eV too low on silicon, on average, and 0.5 eV too high on germanium. Barriers for holes were 0.7 eV too high on average, and Al₂O₃'s and HfO₂'s on silicon 0.9 to 2.3 eV too high. Nine of the alloy channels weren't compared, SiGe among them. The channel's gap, which the barrier for electrons subtracts, is unchecked, as are the density, the permittivity and the bonds.", "properties": {}}, "caveats": ["By our own rule, a cell is partly crystallised if its cations' strongest Bragg peak is over half a perfect crystal's. Glassy ones have 0.15 to 0.4 of it, and some lie between.", "The hybrid's gaps of these glasses can miss those of real films by about 2 eV either way. Silica's is 9.9 eV against a measured 8.9 (Afanas'ev and Stesmans, 2000)."], "quench_ps": 14.1, "partly_crystallised": false, "density_g_cm3": 2.57, "optical_permittivity_zz": 2.472, "gap_ev": {"r2scan": 4.808, "hse06": 5.885, "dielectric_dependent_pbe0": 8.131, "dielectric_dependent_pbe0_with_vibrations": 7.926}, "cations": {"Ca": {"anions_around": 5.556, "median_bond_angstrom": 2.361}, "Si": {"anions_around": 4.0, "median_bond_angstrom": 1.63}}, "largest_force_left_ev_angstrom": 0.022, "structure_from_learned_potential": {"lattice_angstrom": [[11.993, 0.0, 0.0], [0.0, 11.993, 0.0], [0.0, 0.0, 11.993]], "sites_fractional": [["O", 0.8077, 0.2201, 0.3087], ["Ca", 0.2718, 0.1214, 0.8974], ["O", 0.4682, 0.0743, 0.0765], ["O", 0.5254, 0.9581, 0.2401], ["Si", 0.9095, 0.7734, 0.0272], ["O", 0.7095, 0.2943, 0.8505], ["Si", 0.6404, 0.3467, 0.5141], ["Si", 0.6536, 0.4157, 0.874], ["Si", 0.6878, 0.2754, 0.2727], ["O", 0.3271, 0.5451, 0.4691], ["O", 0.1495, 0.6884, 0.1578], ["Ca", 0.4062, 0.3839, 0.421], ["O", 0.3089, 0.758, 0.9346], ["Si", 0.548, 0.8754, 0.3461], ["O", 0.3522, 0.0117, 0.4226], ["O", 0.1979, 0.5258, 0.6492], ["Ca", 0.226, 0.59, 0.0033], ["Si", 0.2345, 0.7588, 0.8183], ["O", 0.6599, 0.9596, 0.0666], ["Si", 0.3227, 0.1361, 0.3839], ["O", 0.9887, 0.5166, 0.7351], ["O", 0.5269, 0.4756, 0.1972], ["O", 0.4204, 0.8157, 0.3638], ["O", 0.7856, 0.0119, 0.2493], ["O", 0.6172, 0.3142, 0.3809], ["Si", 0.1184, 0.531, 0.7581], ["O", 0.7052, 0.5977, 0.1375], ["O", 0.9623, 0.7944, 0.6555], ["Si", 0.1228, 0.3101, 0.8678], ["O", 0.346, 0.4752, 0.0551], ["O", 0.393, 0.1137, 0.7585], ["Si", 0.2028, 0.5258, 0.5111], ["O", 0.1808, 0.2428, 0.7664], ["O", 0.1767, 0.2636, 0.9851], ["O", 0.6096, 0.1872, 0.2067], ["O", 0.7838, 0.9375, 0.6878], ["O", 0.8199, 0.0825, 0.4741], ["Ca", 0.1828, 0.3596, 0.1463], ["Si", 0.4137, 0.4133, 0.1488], ["O", 0.112, 0.0512, 0.1669], ["O", 0.1879, 0.1407, 0.3606], ["Si", 0.779, 0.5371, 0.4998], ["Si", 0.914, 0.124, 0.5737], ["Si", 0.061, 0.9263, 0.89], ["O", 0.3339, 0.3911, 0.2537], ["Ca", 0.0997, 0.8637, 0.2004], ["Ca", 0.6583, 0.0353, 0.5829], ["Si", 0.0484, 0.6011, 0.1599], ["O", 0.7698, 0.3979, 0.5222], ["O", 0.9385, 0.6742, 0.117], ["O", 0.96, 0.7463, 0.3745], ["O", 0.7315, 0.5201, 0.8309], ["Ca", 0.9794, 0.3555, 0.3928], ["O", 0.3413, 0.2233, 0.4825], ["O", 0.4727, 0.8451, 0.0573], ["Si", 0.3136, 0.8833, 0.4122], ["Ca", 0.5358, 0.2438, 0.7481], ["O", 0.1172, 0.6314, 0.473], ["O", 0.4493, 0.2883, 0.0989], ["O", 0.4238, 0.9326, 0.8723], ["O", 0.1541, 0.6499, 0.824], ["Ca", 0.6732, 0.6531, 0.9626], ["Ca", 0.0814, 0.8311, 0.5106], ["O", 0.9783, 0.0716, 0.3342], ["Ca", 0.7754, 0.0788, 0.8367], ["Si", 0.4709, 0.0053, 0.766], ["O", 0.0258, 0.839, 0.9928], ["O", 0.5963, 0.0541, 0.7742], ["O", 0.9953, 0.2191, 0.5253], ["O", 0.6299, 0.446, 0.0064], ["Si", 0.0865, 0.1295, 0.2709], ["O", 0.9508, 0.951, 0.8156], ["Si", 0.6504, 0.4776, 0.137], ["O", 0.0783, 0.4976, 0.0836], ["Si", 0.4793, 0.1766, 0.1674], ["Ca", 0.7814, 0.7045, 0.2713], ["O", 0.9807, 0.0036, 0.5994], ["O", 0.6232, 0.2367, 0.586], ["O", 0.8381, 0.7351, 0.9237], ["O", 0.8462, 0.0665, 0.0317], ["O", 0.9897, 0.2903, 0.8781], ["Si", 0.4021, 0.802, 0.6232], ["O", 0.8451, 0.8574, 0.1161], ["Ca", 0.0118, 0.1641, 0.0333], ["Ca", 0.8635, 0.6537, 0.7459], ["O", 0.2969, 0.8357, 0.5398], ["Ca", 0.1774, 0.2495, 0.5794], ["O", 0.1597, 0.4436, 0.8539], ["Ca", 0.5227, 0.6337, 0.4145], ["O", 0.8479, 0.1658, 0.6817], ["O", 0.1932, 0.8716, 0.3574], ["O", 0.0496, 0.2543, 0.2332], ["O", 0.7461, 0.6012, 0.6113], ["Si", 0.9138, 0.9148, 0.6862], ["O", 0.3951, 0.1632, 0.2718], ["O", 0.7126, 0.5747, 0.3916], ["Si", 0.4399, 0.8093, 0.9297], ["O", 0.9163, 0.5414, 0.4714], ["O", 0.6174, 0.7676, 0.311], ["O", 0.1459, 0.4092, 0.4717], ["O", 0.5261, 0.7251, 0.8759], ["Si", 0.0013, 0.6229, 0.4016], ["O", 0.463, 0.9184, 0.661], ["O", 0.5931, 0.9449, 0.4467], ["Ca", 0.8679, 0.3505, 0.7494], ["O", 0.0148, 0.5507, 0.2853], ["O", 0.5529, 0.4476, 0.5365], ["Ca", 0.569, 0.5728, 0.6909], ["O", 0.1124, 0.037, 0.9365], ["O", 0.3267, 0.7504, 0.7242], ["O", 0.5379, 0.4221, 0.8052], ["Si", 0.5309, 0.9556, 0.1082], ["O", 0.1557, 0.8666, 0.8109], ["Si", 0.8453, 0.092, 0.3405], ["Si", 0.7856, 0.9824, 0.1144], ["O", 0.7242, 0.3802, 0.1967], ["O", 0.4888, 0.7108, 0.5837]]}, "structure_after_r2scan": {"lattice_angstrom": [[11.661, -0.18, -0.073], [-0.18, 12.08, -0.146], [-0.073, -0.146, 12.075]], "sites_fractional": [["O", 0.8044, 0.2155, 0.3118], ["Ca", 0.2886, 0.1527, 0.9187], ["O", 0.4418, 0.0714, 0.0892], ["O", 0.5225, 0.9626, 0.2467], ["Si", 0.9169, 0.7829, 0.0288], ["O", 0.7036, 0.296, 0.836], ["Si", 0.637, 0.333, 0.508], ["Si", 0.6472, 0.4136, 0.8683], ["Si", 0.6865, 0.2728, 0.2694], ["O", 0.335, 0.5483, 0.4698], ["O", 0.1725, 0.6974, 0.1451], ["Ca", 0.3969, 0.3808, 0.4196], ["O", 0.3011, 0.7596, 0.9303], ["Si", 0.5512, 0.8716, 0.3409], ["O", 0.3592, 0.0107, 0.4291], ["O", 0.2079, 0.5196, 0.6517], ["Ca", 0.2278, 0.5861, 0.9896], ["Si", 0.2295, 0.76, 0.812], ["O", 0.6421, 0.9678, 0.0633], ["Si", 0.3263, 0.1344, 0.3992], ["O", 0.9861, 0.5069, 0.7165], ["O", 0.5311, 0.4658, 0.1916], ["O", 0.4187, 0.8138, 0.3614], ["O", 0.777, 0.0089, 0.2442], ["O", 0.6095, 0.3107, 0.3736], ["Si", 0.1167, 0.5279, 0.7514], ["O", 0.7179, 0.5881, 0.1365], ["O", 0.9635, 0.7983, 0.6614], ["Si", 0.1162, 0.3148, 0.8713], ["O", 0.3424, 0.4728, 0.0535], ["O", 0.3852, 0.1068, 0.7687], ["Si", 0.2086, 0.5252, 0.5142], ["O", 0.1881, 0.2504, 0.7777], ["O", 0.1652, 0.2807, 0.9934], ["O", 0.6042, 0.1877, 0.1971], ["O", 0.7806, 0.934, 0.6982], ["O", 0.8194, 0.0748, 0.4701], ["Ca", 0.163, 0.3824, 0.1546], ["Si", 0.4076, 0.4114, 0.1472], ["O", 0.1282, 0.0602, 0.17], ["O", 0.188, 0.1376, 0.3754], ["Si", 0.778, 0.5285, 0.4926], ["Si", 0.9123, 0.1188, 0.5728], ["Si", 0.0719, 0.9359, 0.8911], ["O", 0.327, 0.3988, 0.2529], ["Ca", 0.1816, 0.8806, 0.1631], ["Ca", 0.6576, 0.0266, 0.5877], ["Si", 0.0592, 0.6208, 0.1568], ["O", 0.7691, 0.3898, 0.5127], ["O", 0.9495, 0.7005, 0.1302], ["O", 0.95, 0.7368, 0.393], ["O", 0.7233, 0.5214, 0.8264], ["Ca", 0.9772, 0.3448, 0.402], ["O", 0.3487, 0.2209, 0.4999], ["O", 0.4427, 0.8511, 0.0705], ["Si", 0.3142, 0.8828, 0.4138], ["Ca", 0.5254, 0.2436, 0.7285], ["O", 0.1199, 0.627, 0.482], ["O", 0.4286, 0.2814, 0.1008], ["O", 0.4376, 0.9292, 0.8783], ["O", 0.1431, 0.6519, 0.8136], ["Ca", 0.683, 0.6483, 0.9661], ["Ca", 0.0715, 0.8385, 0.5058], ["O", 0.977, 0.0713, 0.3287], ["Ca", 0.7757, 0.0909, 0.8389], ["Si", 0.4701, 0.005, 0.7721], ["O", 0.0344, 0.8549, 0.9962], ["O", 0.596, 0.0635, 0.773], ["O", 0.9978, 0.2157, 0.5316], ["O", 0.6347, 0.435, 0.0032], ["Si", 0.0918, 0.131, 0.2759], ["O", 0.9586, 0.9635, 0.8192], ["Si", 0.6576, 0.4689, 0.1333], ["O", 0.069, 0.5167, 0.0746], ["Si", 0.4663, 0.1784, 0.1739], ["Ca", 0.7837, 0.7023, 0.2742], ["O", 0.9792, 0.0022, 0.6015], ["O", 0.6245, 0.2214, 0.5734], ["O", 0.8568, 0.7244, 0.9239], ["O", 0.8406, 0.0711, 0.0333], ["O", 0.9807, 0.2841, 0.8708], ["Si", 0.4032, 0.8006, 0.6228], ["O", 0.8274, 0.86, 0.0976], ["Ca", 0.0163, 0.1599, 0.0375], ["Ca", 0.8695, 0.6508, 0.7439], ["O", 0.2967, 0.8334, 0.5379], ["Ca", 0.1816, 0.2521, 0.5922], ["O", 0.1506, 0.4491, 0.8537], ["Ca", 0.5147, 0.6392, 0.4092], ["O", 0.8407, 0.1603, 0.6764], ["O", 0.1933, 0.8734, 0.3512], ["O", 0.0537, 0.2543, 0.2423], ["O", 0.7525, 0.5893, 0.6075], ["Si", 0.914, 0.9168, 0.6934], ["O", 0.3956, 0.172, 0.288], ["O", 0.7032, 0.5714, 0.392], ["Si", 0.4367, 0.8104, 0.9391], ["O", 0.9166, 0.5265, 0.4538], ["O", 0.6129, 0.7649, 0.2932], ["O", 0.1548, 0.4051, 0.473], ["O", 0.5269, 0.7239, 0.9011], ["Si", 0.0055, 0.6192, 0.4022], ["O", 0.4636, 0.9187, 0.6645], ["O", 0.6048, 0.9297, 0.4466], ["Ca", 0.8633, 0.3458, 0.7372], ["O", 0.0364, 0.5663, 0.2803], ["O", 0.5478, 0.4269, 0.5442], ["Ca", 0.5677, 0.5618, 0.6839], ["O", 0.1346, 0.0425, 0.9426], ["O", 0.3254, 0.7482, 0.7213], ["O", 0.5253, 0.4175, 0.8035], ["Si", 0.5153, 0.9598, 0.1155], ["O", 0.1573, 0.87, 0.8078], ["Si", 0.8412, 0.0877, 0.3377], ["Si", 0.775, 0.9841, 0.1087], ["O", 0.7313, 0.3748, 0.196], ["O", 0.4924, 0.7113, 0.5844]]}, "run_times": ["r²SCAN and HSE06 on the channel's crystal in our DFT code (8 atoms): 120 s on 16 vCPUs (Intel Xeon).", "melt, quench and vibrations of the glass with PET-MAD, 6 runs (117 atoms): 1,856 to 2,880 s each on 4 vCPUs (AMD EPYC).", "r²SCAN relaxation of the glass in our DFT code, 6 runs (117 atoms): 149 to 402 s each on 16 vCPUs (AMD EPYC).", "levels of the glass in our DFT code, once with HSE06 and twice with dielectric-dependent PBE0, 6 runs (117 atoms): 276 to 575 s each on 16 vCPUs (AMD EPYC).", "melt and quench of the insulator on the channel with PET-MAD, 10 runs (234 atoms): 1,043 to 1,129 s each on 16 vCPUs (AMD EPYC).", "r²SCAN relaxation of the stack in our DFT code, 10 runs (234 atoms): 159 to 394 s each on 16 vCPUs (AMD EPYC, Intel Xeon)."]}